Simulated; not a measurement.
{"formula": "KSr(CO3)F", "space_group": "P-6m2", "property": "electric field gradients and quadrupole couplings", "method": {"name": "r²SCAN", "program": "dft", "known_error": "In our tests on 74 crystals, 83 quadrupole couplings of various elements lay typically 10% from the measured ones, and within 25% four times in five, though small ones can be far off."}, "notes": ["The gradients are for atoms at rest. Vzz is the tensor's principal value of largest size. A coupling is the size of eQVzz/h, for the isotope's tabulated quadrupole moment Q (Stone, IAEA, INDC(NDS)-0833, 2021).", "The remaining notes are on the crystal's structure and ground state.", "The gap in r²SCAN is typically 20 to 30% too narrow, by our tests."], "caution": "Some of these results are doubtful; see the notes after them.", "structure": {"cell": {"a": 5.247, "c": 4.71}, "sites": [["K", "1a", 0, 0, 0], ["Sr", "1d", "1/3", "2/3", 0.5], ["C", "1f", "2/3", "1/3", 0.5], ["O", "3k", 0.8086, 0.1914, 0.5], ["F", "1c", "1/3", "2/3", 0]], "relaxed_in": "r²SCAN", "starting_structure": "a measured one from the Crystallography Open Database"}, "values": {"sites": {"K": {"Vzz_1e21_V_per_m2": -1.92, "asymmetry": 0.0, "Vzz_axis": "along c", "isotope": "39K", "quadrupole_coupling_size_MHz": 2.79, "highest_NQR_line_MHz": 1.4}, "Sr": {"Vzz_1e21_V_per_m2": -2.68, "asymmetry": 0.0, "isotope": "87Sr", "quadrupole_coupling_size_MHz": 19.8, "highest_NQR_line_MHz": 3.3}, "C": {"Vzz_1e21_V_per_m2": 3.22, "asymmetry": 0.0}, "O": {"Vzz_1e21_V_per_m2": 11.3, "asymmetry": 0.99, "isotope": "17O", "quadrupole_coupling_size_MHz": 6.97, "highest_NQR_line_MHz": 1.85}, "F": {"Vzz_1e21_V_per_m2": -1.09, "asymmetry": 0.0}}}, "ground_state": {"method": "r²SCAN", "program": "dft", "energy_above_hull_meV_per_atom": 8, "magnetic_order": "none"}, "notes_on_the_results": {"notes": ["Where the asymmetry is near 1, Vzz's sign and axis say little."]}, "run_times": {"this_property": ["r²SCAN single point with electric field gradients (7 atoms, 392 k-points): 10 s on 4 vCPUs (AMD EPYC)."]}}